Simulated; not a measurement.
{"defect": "a vacancy of O", "place": "9.6 Å from the electrode's outer plane at interface 2, in the amorphous ZrO₂", "stack": "amorphous ZrO₂ between TiN(001) electrodes with 5.2 more O per nm²", "series": ["A vacancy of O, in a stack of amorphous ZrO₂ between TiN(001) electrodes with 5.2 more O per nm², by its depth", "A vacancy of O in the middle of the oxide, for amorphous ZrO₂ between electrodes, by the electrode"], "model": "The clean cell has 298 atoms and an area of 116 Å², with sides of 10.8 and 10.8 Å. It repeats the electrode and the oxide with no vacuum, so it's a shorted capacitor with two interfaces, whose outer planes of metal are 19.7 Å apart. The electrode is 5 atomic planes of rock-salt TiN(001). It has r²SCAN's lattice. The oxide has 6 O atoms beyond its formula for each interface. So thin a glass lies partly in layers along the electrodes. The learned potential PET-MAD melted the oxide and cooled it over 19 ps to its bulk's density, with springs that kept the electrode whole and the layers from mixing. r²SCAN took the lowest of 3 such stacks, tried 28 local disturbances on it (none of the last round lowered it by over 0.06 eV), and relaxed its atoms and period. It is one model, and a real interface has many structures. A barrier comes from a straight line through the oxide's inner potentials, extended towards the metal, though in a glass they can bend. ", "method": "Plane-wave PAW DFT, with waves that fade out about a cutoff of 510 eV and end at 561, a shifted 2×2×1 k-mesh and 0.2 eV of Gaussian smearing, extrapolated to none. The meta-GGA r²SCAN and the screened hybrid HSE06 each relaxed all the atoms, and the meta-GGA LAK is a single point on r²SCAN's structures. Each functional's last run had a search for lower electronic states, and a free spin unless a note says otherwise. A hybrid gives the oxide the widest gap of these, and is the least suited to the metal. The learned potential PET-MAD relaxed 8 starts at this site. r²SCAN relaxed 1 of the resulting forms and the unrelaxed site, and then the lowest with its ions moved as for a higher and a lower charge. HSE06 began from r²SCAN's lowest, from any near rival of another charge, from the unrelaxed site, and with those moves if a level lay near the Fermi level. Before r²SCAN's lowest form was chosen, another learned potential relaxed 64 distortions of the best so far, which gave no new form to try. The lattice is the clean stack's. Every formation energy includes r²SCAN's step to a 4×4×1 mesh, which is +0.07 eV. The oxide's band edges are its bulk's in the same functional, lined up by the potential at its inner atoms. A glass's lie in the tails of its bands. The cell is neutral, so any charge on the defect comes from the electrodes, whose Fermi level sets it. Every value is for this cell's 8.6 × 10¹³ defects per cm², with no correction to a lone defect. Inside the oxide that density favours smaller charges, lowers a positive defect's levels and raises a negative one's. No value has vibrations or temperature.", "known_errors": "Against 10 measured barriers for electrons, in stacks with stoichiometric interfaces, HSE06 was 1.34 eV off on average (42% of their size), mostly too low. That failed our check, as it did no better between like cases than predicting no change. Against 8 measured barriers for electrons, in stacks with oxidised interfaces, HSE06 was 0.80 eV off on average (25% of their size), mostly too low. That failed our check, as it did no better between like cases than predicting no change. A defect's shift of the barrier had the measured sign in 9 of 9 cases in HSE06, as a median over sites, though 7 of those medians were under 0.1 eV. No formation energy or size of a shift was checked. Where this model's barriers differ from a real gate's, a defect inside the oxide can take another charge there, and its energy differs by about its charge times that. In r²SCAN, doubling the cell's area (at one k-point) lowered the formation energies of charged defects inside the oxide by 0.07 to 0.21 eV in HfO₂ (four cases, averaging 3.5% of their mean size) and by 0.4 to 0.5 eV in SiO₂ (three, 23%). It moved two in amorphous Al₂O₃ by −0.1 and +0.7 eV, the second of which had rebuilt the small cell's glass, and two at an interface by up to 0.06 eV. A harder search, from other random starts, agreed within 0.02 eV in 22 of 23 sampled cases, and lowered one O vacancy in a glass by 1.4 eV (23%). Both used only PET-MAD. Further starts from another learned potential lowered 5 of 50 cases by over 0.1 eV, by a median of 0.4 eV (19%) and up to 4.8, and the method says whether this case had those. No search annealed, so a lower form can still be missed, above all in a glass.", "notes": ["It's only metastable here: a relaxation in which the vacancy hopped or its surroundings rebonded gave a lower formation energy, of about 3.13 eV in HSE06 and about 4.38 eV in r²SCAN.", "In HSE06 the bonding also changed over 5 Å from the defect (Zr162–O198), which is particular to this model, and the bands' shifts include that dipole."], "conventions": "A formation energy exchanges atoms with O₂ molecules. Edges and peaks count from the Fermi level, and the near atoms' places from the defect, with z rising through the oxide from interface 1 to 2. The barrier runs from the Fermi level to the oxide's conduction edge, and HSE06's is for its own relaxed stack. The bands' shift fades towards a far electrode because the two are shorted. A peak is one in the density of Kohn–Sham states on the oxide's atoms near the defect, between −5 and +2.8 eV, and isn't a charge transition level. An orbital of both spins that lay wholly on those atoms would count as two states. The defect's charge state counts from the clean site, and is inferred from the count of electrons, the spin and the electrode's gain of Bader electrons, where those agree. Other charge states are given if they were found within 0.7 eV in r²SCAN, or 0.35 in HSE06. The electrode's gain is a tenth to four fifths of the charge, since the oxide's polarisation offsets part of it, and its outer layer can take part. The energy of moving this site's O atom elsewhere is the vacancy's formation energy plus that of the O in its new place, in a separate cell with r²SCAN's structure, so the two don't interact. A negative scavenging energy means that the electrode's interior would take it. An O that is added at the interface often takes another's site and pushes that one along it or into the oxide, so its energy depends on this model's structure.", "the_site_in_the_clean_stack_in_r²SCAN": [{"atom": "O149", "bonds_angstrom": ["Zr 2.04", "Zr 2.04", "Zr 2.13"], "bader_charge": -1.32}], "formation_energy_eV": {"HSE06": 5.59, "LAK": 5.52, "r²SCAN": 5.61}, "inferred_charge_state": {"HSE06": "+1", "LAK": "+1", "r²SCAN": "+1"}, "scavenging_energies_eV": {"on an inner site of the electrode's N, which is pushed towards the interface or into it": {"HSE06": 5.42, "LAK": 5.56, "r²SCAN": 5.42}, "in a vacancy of N that the electrode already has": {"HSE06": 1.25, "LAK": 0.9, "r²SCAN": 0.87}}, "moving_its_O_to_the_nearer_interface_eV": {"HSE06": 4.36, "LAK": 3.78, "r²SCAN": 3.98}, "electron_barrier_of_the_clean_interface_eV": {"HSE06": 1.86, "LAK": 1.61, "r²SCAN": 1.62}, "agreement_of_the_functionals": {"formation_energy": "the same sign in all, with a spread of 0.09 eV, or 2% of its mean size"}, "relaxed_structure": {"HSE06": {"bonds_angstrom": {"Zr201": {"O296": 1.97, "O185": 2.12, "O235": 2.14, "O267": 2.19, "O189": 2.2, "O184": 2.4}, "Zr135": {"O161": 2.01, "O232": 2.04, "O182": 2.04, "O158": 2.2, "O179": 2.24}, "Zr156": {"O210": 2.0, "O182": 2.1, "O178": 2.12, "O285": 2.16, "O222": 2.2, "O267": 2.22}}, "distances_across_the_vacancy_angstrom": {"Zr135–Zr156": {"now": 3.47, "clean": 3.34}, "Zr201–Zr156": {"now": 3.64, "clean": 3.52}, "Zr201–Zr135": {"now": 3.67, "clean": 3.67}}, "new_bonds_between_host_atoms_angstrom": {"Zr162–O198": 2.5}, "largest_move_of_a_host_atom_angstrom": {"within 5 Å": 0.32, "beyond": 0.22}, "near_atoms_angstrom": {"Zr135": [-0.62, 1.55, -1.19], "Zr201": [-1.15, -1.07, 1.31], "Zr156": [1.56, -1.16, -1.12], "O182": [0.33, 0.09, -2.28], "O267": [0.42, -2.3, 0.4], "O184": [0.37, 0.47, 2.36], "O222": [2.43, 0.63, -0.17], "O158": [-2.58, 1.11, -0.3], "O179": [0.37, 2.85, 0.34], "O185": [-2.1, -2.11, -0.27], "Zr272": [1.85, 1.96, 1.71], "O235": [-2.38, 0.32, 2.37], "O296": [-0.39, -1.86, 2.95], "O210": [0.89, -2.87, -1.91], "O232": [0.55, 2.93, -2.13], "O161": [-1.87, 1.79, -2.75], "Zr263": [-0.74, -3.7, -0.84], "O285": [3.25, -2.13, -0.2], "O178": [2.64, -1.04, -2.95], "O189": [-2.75, -2.19, 2.32]}}, "r²SCAN": {"bonds_angstrom": {"Zr201": {"O296": 1.98, "O185": 2.13, "O235": 2.14, "O189": 2.2, "O267": 2.2, "O184": 2.35}, "Zr135": {"O161": 2.02, "O232": 2.05, "O182": 2.06, "O158": 2.21, "O179": 2.22}, "Zr156": {"O210": 2.0, "O178": 2.13, "O182": 2.13, "O285": 2.15, "O222": 2.19, "O267": 2.21}}, "distances_across_the_vacancy_angstrom": {"Zr135–Zr156": {"now": 3.45, "clean": 3.37}, "Zr201–Zr156": {"now": 3.62, "clean": 3.49}, "Zr201–Zr135": {"now": 3.65, "clean": 3.67}}, "new_bonds_between_host_atoms_angstrom": {"Zr140–O268": 2.6}, "largest_move_of_a_host_atom_angstrom": {"within 5 Å": 0.4, "beyond": 0.19}}}, "electrons": {"HSE06": {"oxide_edges_nearest_the_defect_in_the_clean_stack_eV": {"valence": -3.13, "conduction": 1.93}, "those_edges_as_the_layer_of_defects_shifts_them_eV": {"valence": -3.37, "conduction": 1.7}, "peaks_that_it_adds_in_that_gap": [{"eV": -0.64, "state": "filled", "states_on_the_near_atoms": 0.9, "mostly_on": ["Zr135", "Zr201", "Zr156"]}, {"eV": 1.45, "state": "empty", "states_on_the_near_atoms": 1.1, "mostly_on": ["Zr135", "Zr201", "Zr156"]}], "bader_electrons_gained_by_the_electrode": 0.33, "bader_charges": {"Zr201": 2.5, "Zr135": 2.37, "Zr156": 2.65}, "their_changes_from_the_clean_stack": {"Zr201": -0.22, "Zr135": -0.35, "Zr156": -0.09}, "spin_on_the_near_atoms_muB": 0.92, "shift_of_the_oxide's_bands_eV_by_distance_from_that_interface": {"4 Å": -0.14, "7 Å": -0.25, "10 Å": -0.22, "13 Å": -0.19, "16 Å": -0.11}}, "LAK": {"oxide_edges_nearest_the_defect_in_the_clean_stack_eV": {"valence": -2.4, "conduction": 1.69}, "those_edges_as_the_layer_of_defects_shifts_them_eV": {"valence": -2.62, "conduction": 1.48}, "peaks_that_it_adds_in_that_gap": [{"eV": -0.39, "state": "filled", "states_on_the_near_atoms": 0.9, "mostly_on": ["Zr135", "Zr201", "Zr156"]}, {"eV": 1.29, "state": "empty", "states_on_the_near_atoms": 1.3, "mostly_on": ["Zr135", "Zr201", "Zr156"]}], "bader_electrons_gained_by_the_electrode": 0.32, "bader_charges": {"Zr201": 2.5, "Zr135": 2.35, "Zr156": 2.63}, "their_changes_from_the_clean_stack": {"Zr201": -0.2, "Zr135": -0.35, "Zr156": -0.1}, "spin_on_the_near_atoms_muB": 0.91, "shift_of_the_oxide's_bands_eV_by_distance_from_that_interface": {"4 Å": -0.12, "7 Å": -0.22, "10 Å": -0.18, "13 Å": -0.17, "16 Å": -0.13}}, "r²SCAN": {"oxide_edges_nearest_the_defect_in_the_clean_stack_eV": {"valence": -2.3, "conduction": 1.7}, "those_edges_as_the_layer_of_defects_shifts_them_eV": {"valence": -2.54, "conduction": 1.45}, "peaks_that_it_adds_in_that_gap": [{"eV": -0.26, "state": "filled", "states_on_the_near_atoms": 0.9, "mostly_on": ["Zr135", "Zr201", "Zr156"]}, {"eV": 1.19, "state": "empty", "states_on_the_near_atoms": 1.0, "mostly_on": ["Zr135", "Zr156", "Zr201"]}], "bader_electrons_gained_by_the_electrode": 0.32, "bader_charges": {"Zr201": 2.47, "Zr135": 2.34, "Zr156": 2.59}, "their_changes_from_the_clean_stack": {"Zr201": -0.2, "Zr135": -0.33, "Zr156": -0.11}, "spin_on_the_near_atoms_muB": 0.88, "shift_of_the_oxide's_bands_eV_by_distance_from_that_interface": {"4 Å": -0.13, "7 Å": -0.24, "10 Å": -0.21, "13 Å": -0.19, "16 Å": -0.15}}}, "run_times": ["search of the defect's forms with the learned potential PET-MAD, 5 runs (297 to 299 atoms): 159 to 571 s each on 16 vCPUs (AMD EPYC, Intel Xeon).", "relaxation with r²SCAN, 18 runs (297 to 299 atoms): 122 to 925 s each on 16 vCPUs (AMD EPYC, Intel Xeon).", "single point with r²SCAN, 12 runs (297 to 299 atoms): 236 to 1,975 s each on 32 vCPUs (AMD EPYC, Intel Xeon).", "relaxation with r²SCAN, 4 runs (297 atoms): 310 to 1,090 s each on 32 vCPUs (AMD EPYC, Intel Xeon).", "relaxations with a learned potential, and not DFT, 5 runs (297 to 299 atoms): 11 to 18 s each on one shared H100.", "single point with HSE06, 7 runs (297 to 299 atoms): 176 to 221 s each on one H200.", "relaxation with HSE06, 5 runs (297 to 298 atoms): 37 to 166 s each on one H200.", "single point with LAK, 6 runs (297 to 299 atoms): 547 to 1,305 s each on 32 vCPUs (AMD EPYC, Intel Xeon).", "survey of an interstitial's places with the learned potential PET-MAD, 2 runs (299 atoms): 156 to 189 s each on 16 vCPUs (AMD EPYC).", "single point with PBEsol, 5 runs (297 to 299 atoms): 417 to 1,235 s each on 32 vCPUs (AMD EPYC, Intel Xeon)."]}